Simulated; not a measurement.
{"formula": "MnHClF2", "space_group": "P2_1/m", "property": "band gap", "method": {"name": "HSE06, without phonons or spin–orbit coupling", "program": "dft"}, "notes": ["Whether the gap is direct is judged in the zone of the magnetic cell, which is twice as large as the crystal's primitive cell and folds its bands.", "Excitations within a partly filled d shell can absorb light far below this gap.", "The remaining notes are on the crystal's structure and ground state.", "r²SCAN+U+rVV10 can choose the wrong magnetic order, or give one to a crystal that really has none."], "caution": "The crystal's structure or ground state is in some doubt; see the notes after the results.", "structure": {"cell": {"a": 5.81, "b": 3.641, "c": 7.962, "beta": 127.75}, "sites": [["Mn", "2e", 0.2985, 0.25, 0.229], ["H", "2e", 0.6834, 0.25, 0.0789], ["Cl", "2e", 0.8053, 0.25, 0.6024], ["F", "2e", 0.6068, 0.25, 0.1608], ["F", "2e", 0.815, 0.25, -0.0215]], "relaxed_in": "r²SCAN+U+rVV10 (U = 1.7 eV on Mn)", "starting_structure": "a calculated one from the Alexandria database"}, "values": {"band_gap_eV": 5.76, "gap_type": "indirect", "least_direct_gap_eV": 5.83, "sizes_of_the_largest_moments_within_atomic_spheres_μB": {"Mn": 4.3}}, "ground_state": {"method": "r²SCAN+U+rVV10", "program": "dft", "energy_above_hull_meV_per_atom": 49, "band_gap_eV": 4.79, "magnetic_order": "antiferromagnetic"}, "notes_on_the_results": {"notes": ["The remaining notes are on the crystal's structure and ground state.", "The crystal's relaxation moved far from the starting structure."], "on_the_method": {"known_error": "We have no test on such salts of divalent manganese, and in our tests on ten ionic halides without moments, to which it gave 4 to 6 eV, HSE06 was 1.1 to 2.6 eV narrower than the measured band gap."}}, "run_times": {"this_property": ["HSE06 single point with band energies (20 atoms, 24 k-points, bands at 5 k-points, spin-polarised): 39 s on 16 vCPUs (Intel Xeon)."]}}